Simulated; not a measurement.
{"formula": "SrLa2IrO6", "space_group": "P2_1/c", "property": "relaxed structure and formation energy", "method": {"name": "r²SCAN", "program": "Our DFT code, and our DFT code for spin–orbit coupling, in r²SCAN's locally collinear form", "known_error": "On oxides and halides in our tests, it missed measured formation enthalpies by 0.07 eV per atom and volumes by 1% on average. Its competing phases and elements may have used any of our builds. Put on one zero, their energies agreed within 0.13 meV per atom in nine of ten, but about one magnetic run in fifty ended in another state."}, "notes": ["The values with spin–orbit coupling rest on a further run, with no atom moved and the spins started along c. All the others leave it out. In our tests on six compounds, our DFT code and VASP differed by 0.01 eV per atom on average in the coupling's effect on the formation energy.", "The hull is built from a list of measured and predicted phases of these elements, in the same method. Most of those were relaxed by a learned potential and then loosely by DFT, which in a few left the potential's cell as it was.", "In our tests the cohesive energies of 22 transition metals missed by 0.4 eV per atom on average, and a compound carries its elements' errors in proportion.", "A label such as O1 counts that element's sites, in the structure's order.", "The formation energy is relative to fcc Sr (ferromagnetic in r²SCAN, unlike the real metal; the moments lower that metal by about 8 meV per Sr atom), double hcp La, fcc Ir and O₂ molecules.", "Our list of phases has no other structure of this formula, so none was compared.", "Its gap is called direct or indirect in the zone of the magnetic cell, which is twice as large as the crystal's primitive cell and folds its bands.", "The magnetic orders were compared without spin–orbit coupling, which is strong on Ir, and can change which is lowest.", "r²SCAN can choose the wrong magnetic order, or give one to a crystal that really has none."], "caution": "Some of these results are doubtful; see the notes after them.", "values": {"formation_energy_eV_per_atom": -2.699, "energy_above_hull_meV_per_atom": 75, "cohesive_energy_eV_per_atom": 6.08, "band_gap_eV": 0.36, "gap_is_direct": false, "least_direct_gap_eV": 0.38, "density_g_per_cm3": 7.43, "volume_Å3_per_atom": 14.61, "magnetic_order": "antiferromagnetic", "kind_of_order_is_decided_in_this_method": true, "net_moment_μB_per_formula_unit": 0.0, "formation_energy_with_spin_orbit_eV_per_atom": -2.721, "band_gap_with_spin_orbit_eV": 0.5, "dimensions_of_bonding": 3, "is_polar": false, "nearest_neighbours_Å": {"Ir–O": 2.0, "La–O": 2.36, "Sr–O": 2.38}, "neighbours": {"La": "8 O at 2.36 to 3.10 Å [1 more O at 3.58 Å]", "Sr": "6 O (2 at 2.38, 2 at 2.43 and 2 at 2.45 Å) [SrO₆ octahedron, angles 83 to 97°]", "Ir": "6 O (2 at 2.00, 2 at 2.02 and 2 at 2.07 Å) [IrO₆ octahedron]", "O1": "1 Ir at 2.00 Å, 1 Sr at 2.38 Å and 3 La (1 at 2.40 and 2 at 2.87 Å)", "O2": "1 Ir at 2.02 Å, 3 La (1 at 2.44, 1 at 2.69 and 1 at 3.10 Å) and 1 Sr at 2.45 Å", "O3": "1 Ir at 2.07 Å, 2 La at 2.36 and 2.44 Å and 1 Sr at 2.43 Å"}, "shortest_distances_of_other_pairs_Å": {"La–Sr": 3.38, "La–Ir": 3.44}, "lowest_mixture_of_other_formulas": [{"formula": "Sr7Ir4O15", "space_group": "P2_1", "share_of_atoms": 0.371, "formation_energy_eV_per_atom": -2.135, "structure_is_by_analogy": true}, {"formula": "La5Ir2O12", "space_group": "C2/m", "share_of_atoms": 0.362, "formation_energy_eV_per_atom": -2.809, "structure_is_from": "Alexandria"}, {"formula": "La2O3", "space_group": "P-3m1", "share_of_atoms": 0.262, "formation_energy_eV_per_atom": -3.683, "structure_is_from": "the Materials Project"}, {"formula": "Ir", "share_of_atoms": 0.005}], "energy_above_that_mixture_meV_per_atom": 75}, "structure": {"cell": {"a": 5.729, "b": 6.09, "c": 10.166, "beta": 124.54}, "sites": [["La", "4e", 0.2287, 0.0588, 0.7445], ["Sr", "2a", 0, 0, 0], ["Ir", "2d", 0.5, 0, 0.5], ["O", "4e", 0.1578, 0.1684, 0.4495], ["O", "4e", 0.2657, 0.7224, 0.4259], ["O", "4e", 0.4006, 0.0655, 0.2737]], "relaxed_in": "r²SCAN", "before_relaxation": {"source": "a guess, made by putting other elements into a known structure and scaling its cell", "space_group": "P2_1/c", "cell": {"a": 5.897, "b": 6.024, "c": 10.249, "beta": 125.06}, "sites": [["La", "4e", 0.2383, 0.0486, 0.7492], ["Sr", "2a", 0, 0, 0], ["Ir", "2d", 0.5, 0, 0.5], ["O", "4e", 0.1612, 0.2057, 0.453], ["O", "4e", 0.2507, 0.711, 0.4528], ["O", "4e", 0.3391, 0.0229, 0.2519]]}}, "notes_on_the_results": {"notes": ["DFT reaches this structure both by itself and after a learned potential has taken the relaxation's first steps. No distortion of lower symmetry was looked for, except any that an order of spins or orbitals brings, so the crystal may be unstable against one.", "Through its 8 O, La shares faces with 1 Sr and 1 Ir, edges with 4 La, 2 Sr and 2 Ir, and corners with 6 La, 1 Sr and 1 Ir. Through its 6 O, Sr shares faces with 2 La, edges with 4 La, and corners with 2 La and 6 Ir. Through its 6 O, Ir shares faces with 2 La, edges with 4 La, and corners with 2 La and 6 Sr.", "Without a U, the gap in r²SCAN of a compound with moments on an open d shell can be several times too narrow.", "Spin–orbit coupling takes its largest spin moment from 0.50 to 0.09 μB.", "The two runs' gaps are 0.52 eV with the coupling and 0.37 eV without it, and the gap that is given adds that change to the ground state's own.", "With spin–orbit coupling, Ir's spin density can point many ways within each atom, and r²SCAN has no unique form for that. The run with it takes the locally collinear form, which follows the spin's direction at each point. The gap and Ir's spin can depend strongly on that choice, and on the code. The projected form, which is our DFT code's default and takes only the spin along one axis, tends to give narrower gaps, and the multicollinear form wider ones. None is known to be the most accurate. We haven't tested this form's energies or densities of states against another code."]}, "run_times": {"relaxation_and_ground_state": ["The learned potential PET-MAD, first guess at the structure, which DFT may not use (20 atoms): 14 s on 4 vCPUs (AMD EPYC).", "Our DFT code, r²SCAN single point, 3 runs (20 atoms): from 24 s (72 k-points, light settings) to 52 s (36 k-points, spin-polarised) on 4 vCPUs (AMD EPYC), summing to 2.0 min.", "Our DFT code, r²SCAN single point, 14 runs (spin-polarised): from 14 s (20 atoms, 64 k-points, light settings) to 32 s (20 atoms, 192 k-points) on 16 vCPUs (AMD EPYC), summing to 5.3 min.", "Our DFT code, r²SCAN relaxation, 2 runs (20 atoms, spin-polarised): 30 s (36 k-points, 7 steps) and 68 s (72 k-points, 11 steps) on 16 vCPUs (AMD EPYC).", "Our DFT code, r²SCAN single point with band energies, 2 runs (40 atoms, 72 k-points, spin-polarised): 51 s (bands at 20 k-points) and 2.0 min (bands at 101 k-points) on 16 vCPUs (AMD EPYC).", "Our DFT code, r²SCAN single point with band energies (40 atoms, 24 k-points, bands at 12 k-points, spin-polarised): 21 s on 16 vCPUs (Intel Xeon).", "Our DFT code, r²SCAN+SOC single point with band energies (40 atoms, 24 k-points, bands at 12 k-points, with a search for the band edges over many further k-points): 9.3 min on 16 vCPUs (Intel Xeon).", "Together these used 5.3 vCPU-hours."]}}